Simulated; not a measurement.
{"formula": "Mg14AlSn", "space_group": "Amm2", "property": "orbital make-up of the electronic states", "method": {"name": "r²SCAN, with Löwdin's projections of the states", "program": "our DFT code", "known_error": "In our tests on 61 crystals, our DFT code and VASP agreed within 0.05 eV on a centre and 1 point on a share nine times in ten, but another choice of orbitals often changes a share by 10 to 60% of itself, and typically moves a centre by 0.1 eV, or by 0.3 for an early metal's d and 0.7 for a metal's p."}, "notes": ["Our DFT code projects the states on free atoms' orbitals, made orthogonal by Löwdin's method, and our own script averages over energy, so counts and shares are approximate.", "A shell's centre is the mean energy of the middle 80% of its filled states, over all its element's atoms, and its marks are the means around their 10% and 90% points. Its count includes its share of the bonds, so a formally empty shell has one too.", "Energies are from the Fermi level, and states are counted down to −17 eV. A shell may have gaps between its marks, so its centre is a mean and needn't be a level. Weight in a distant band can pull a mark far out, and the centre too.", "Densities of states are of both spins, and are converged to about 5%, except beside narrow peaks and in dips. Those at the Fermi level are averaged over about 0.1 eV, so beside a steep edge they take in its tail.", "These states are calculated without spin–orbit coupling, which would split Sn 5p."], "caution": "Some of these results are doubtful; see the notes after them.", "structure": {"cell": {"a": 10.233, "b": 6.362, "c": 10.89}, "sites": [["Mg", "2a", 0, 0, 0], ["Mg", "2a", 0, 0, 0.4995], ["Mg", "4c", 0.249, 0, 0.6692], ["Mg", "4c", 0.2531, 0, 0.1675], ["Mg", "4d", 0, 0.2492, 0.2513], ["Mg", "4e", 0.5, 0.2497, 0.7501], ["Mg", "8f", 0.2558, 0.2462, 0.919], ["Al", "2b", 0.5, 0, 0.0038], ["Sn", "2b", 0.5, 0, 0.5024]], "relaxed_in": "r²SCAN", "starting_structure": "a calculated one from the Alexandria database"}, "values": {"filled_shells": {"Al 3p": {"electrons_per_atom": 3.1, "centre_eV": -2.82, "lower_mark_eV": -6.2, "upper_mark_eV": -0.7}, "Sn 5s": {"electrons_per_atom": 1.8, "centre_eV": -7.41, "lower_mark_eV": -9.0, "upper_mark_eV": -2.5}, "Sn 5p": {"electrons_per_atom": 3.8, "centre_eV": -3.09, "lower_mark_eV": -5.8, "upper_mark_eV": -0.8}}, "states_at_the_fermi_level_per_eV_per_atom": 0.39, "mean_states_per_eV_per_atom_in_ranges_from_the_fermi_level": {"−1.5 to 0 eV": 0.36, "−0.3 to 0 eV": 0.37, "0 to 0.3 eV": 0.38, "0 to 1.5 eV": 0.43}, "shares_at_the_fermi_level_percent": {"Sn 5p": 8, "Al 3p": 6, "Sn 5s": 1, "the rest": 85}, "states_at_the_fermi_level_per_eV_per_atom_of_its_element": {"Al 3p": 0.38, "Sn 5s": 0.045, "Sn 5p": 0.52}}, "ground_state": {"method": "r²SCAN", "program": "our DFT code", "energy_above_hull_meV_per_atom": 49, "magnetic_order": "none"}, "notes_on_the_results": {"notes": ["Within 1.5 eV of the Fermi level the density of states, per eV and atom and averaged over about 0.1 eV, is highest (0.47) at +0.65 eV. Within 1.5 eV of the Fermi level it is lowest (0.31) at −0.65 eV.", "The rest of the states lies in shells that aren't named, such as most elements' outer s, or in no orbital, as between the atoms. At the Fermi level it is so large that the named shells are a poor description. Most metals' empty p shells aren't projected on, so their neighbours' counts and shares take in part of that weight.", "The remaining notes are on the crystal's structure and ground state.", "Another structure of this formula, one from the Materials Project in space group P-6m2, lies 11 meV per atom below the crystal."]}, "run_times": {"this_property": ["Our DFT code, r²SCAN single point with density of states (16 atoms, 196 k-points, 1,008-point k-mesh for the density of states): 65 s on 16 vCPUs (AMD EPYC)."]}}